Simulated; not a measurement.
{"property": "how strain changes a hop's barrier", "host": "zinc-blende GaP", "formula": "GaP", "defect": "an interstitial B", "symbol": "B_i", "method": "Plane-wave PAW DFT, in a supercell of 256 sites with one k-point away from Γ, Gaussian smearing of 0.01 eV and no symmetry, at 0 K and without vibrations, dispersion or spin–orbit coupling. The starts are the lowest form and the highest saddle of the lowest path for long-range travel that a search with elastic bands had found in r²SCAN, without strain and with an older build. r²SCAN relaxed the atoms to 0.005 eV/Å without strain, and to 0.01 at each strain of the series. The saddle, to twice those forces, came from a minimum-mode search that tested its curvature and order once but not its ends, and was mostly followed by relaxations across that mode and our own Newton steps along it. HSE06 and PBEsol each moved the atoms again, without strain. Each method has its own lattice and elastic constants, and its cutoff's middle is 450 eV in r²SCAN, 390 eV in HSE06 and 390 eV in PBEsol. Each relaxed cell was searched for lower electronic states. A strained one starts from the unstrained structure and magnetic order, so another form may come lower under strain. Dipoles come from the stress less the perfect supercell's, averaged over the defect's own symmetry. Charged formation energies have Kumagai and Oba's correction, with r²SCAN's static permittivity and its slope in the strain. Their dipoles take the band edge's own slope, in place of the program's estimated offset. A barrier is a plain difference of energies.", "known_error": "This kind missed its check against measurements. The main methods missed five measured migration volumes, all small, by 93% of their mean size on average. Only one was in a host with a gap, germanium, where r²SCAN has the right sign but over twice the size. No saddle's anisotropy was checked. A migration volume can depend on the supercell's size, mostly in oxides and Ge. In r²SCAN a larger supercell changed 13 of 77 migration volumes by over 10% and 0.5 Å³, with a median of 19% among those. Ten of them were among the 32 in oxides, and two among the five in Ge.", "definitions": "Strain and stress are positive in tension. The conventional cell's a lies along x and its b in the plane of x and y, and tensors are listed as xx, yy, zz, yz, xz and xy. The elastic dipole is minus the formation energy's slope in the strain, with the atoms' chemical potentials fixed. The relaxation volume is that energy's slope in the pressure, where 1 Å³ is 6.24 meV/GPa. It's the crystal's change of volume at a fixed number of sites. An atom's listed neighbours are only its nearest, and may leave out bonds that are over about a tenth longer. A charged defect's values depend on where its electrons go, and have the Fermi level tied to the valence band's top unless they name the conduction band. Where a strain splits either edge, dipoles and slopes take its mean. The barrier is the saddle's energy over the lowest form's, which needn't lie beside it, and leaves out the defect's formation. The migration dipole is the saddle's less the mean over the lowest form's orientations, and a positive migration volume means that pressure raises the barrier. Under biaxial strain the crystal is a film on the named plane with a free face, and under uniaxial stress a bar along the named direction with free sides, both by linear elasticity. Slopes are for the printed orientation under each equivalent plane or direction. The series takes at each sign the one that lowers the energy most, as if the defect could turn, and does so for the form and the saddle separately, so it gives the easiest copy of this hop, which needn't be enough for long-range travel. The barrier's slopes hold only while a strain splits the lowest form's orientations by less than kT.", "notes": ["Another saddle on the path lay within 0.15 eV of this one, and could become the highest under strain.", "Another form lay within 0.15 eV of the lowest, and could fall below it under strain.", "This charge needn't be the stable one at a given Fermi level."], "host_crystal": {"space_group": "F-43m", "a_b_c_Å": {"r²SCAN": [5.452, 5.452, 5.452], "HSE06": [5.465, 5.465, 5.465], "PBEsol": [5.438, 5.438, 5.438]}, "volume_per_atom_Å3": {"r²SCAN": 20.26, "HSE06": 20.4, "PBEsol": 20.1}, "bulk_modulus_GPa": {"r²SCAN": 88, "HSE06": 88, "PBEsol": 85}, "elastic_constants_in_r²SCAN_GPa": {"C11": 142, "C12": 61, "C44": 73}, "band_gap_eV": {"r²SCAN": 1.85, "HSE06": 2.27, "PBEsol": 1.46}, "gap_under_pressure_meV_per_GPa": {"r²SCAN": -19.1, "HSE06": -20.1, "PBEsol": -21.1}}, "lowest_form": {"charge": -1, "net_spin_μB": 0, "structure_in_r²SCAN": {"point_group_within_0.04_Å": "1", "in_words": "One B has 3 P at 1.83 to 1.95 Å, and lies 0.74 Å from a site of Ga, which in the perfect crystal has 4 neighbours at a mean 2.36 Å. One Ga has 3 Ga at 2.37 to 2.40 Å, 1 P at 2.37 Å and 1 B at 2.60 Å, and lies 0.15 Å from a site of P, which in the perfect crystal has 4 neighbours at a mean 2.36 Å. One P lies between the sites, with 1 B at 1.83 Å, 1 P at 2.14 Å and 1 Ga at 2.37 Å. The host's other largest moves are P by 0.44 Å and P by 0.35 Å.", "nearest_atoms_Å": ["Ga 0.81 1.12 -0.69", "P 0.39 -1.00 0.29", "B -1.21 -0.12 0.40", "P -1.90 1.09 1.75", "P -2.11 -1.31 -0.85", "P 1.23 -1.66 2.14", "Ga 2.20 2.52 0.62", "Ga 2.23 -0.14 -2.17", "Ga -0.59 2.45 -2.11"]}, "Bader_charges_and_volumes_in_r²SCAN": "B +0.48 e and 9.3 Å³; Ga +0.08 e and 19.7 Å³; P -0.50 e and 20.0 Å³; the perfect host's Ga +0.92 e and 14.7 Å³; the perfect host's P -0.92 e and 25.8 Å³", "elastic_dipole_eV": {"r²SCAN": [12.2, 1.8, 3.7, -1.1, 7.7, -5.5], "HSE06": [12.0, 1.7, 3.5, -1.2, 7.9, -5.5], "PBEsol": [9.6, 0.9, 2.6, -1.0, 7.6, -5.3]}, "relaxation_volume_Å3": {"r²SCAN": 10.8, "HSE06": 10.5, "PBEsol": 8.3}, "relaxation_volume_with_the_Fermi_level_at_the_conduction_band_Å3": {"r²SCAN": 13.8, "HSE06": 13.7, "PBEsol": 11.7}}, "saddle": {"charge": -1, "net_spin_μB": 0, "structure_in_r²SCAN": {"point_group_within_0.04_Å": "1", "in_words": "One B lies between the sites, with 1 P at 1.90 Å, 1 Ga at 1.95 Å and 1 Ga at 2.11 Å. One Ga has 1 B at 1.95 Å and 2 P at 2.29 to 2.30 Å, and lies 0.60 Å from a site of Ga, which in the perfect crystal has 4 neighbours at a mean 2.36 Å. The host's other largest moves are Ga by 0.90 Å, P by 0.38 Å and P by 0.37 Å.", "nearest_atoms_Å": ["Ga 0.89 -0.40 0.04", "B -0.89 0.40 -0.04", "P -1.39 1.10 1.65", "Ga -1.95 0.16 -1.84", "P 1.84 -1.74 1.64", "P 2.02 1.08 -1.31"]}, "Bader_charges_and_volumes_in_r²SCAN": "B -0.15 e and 11.5 Å³; Ga +0.75 e and 15.6 Å³", "elastic_dipole_eV": {"r²SCAN": [14.5, 6.3, 2.6, -0.4, -5.7, -4.0], "HSE06": [14.4, 6.1, 2.5, -0.6, -5.5, -3.7], "PBEsol": [12.3, 5.3, 2.1, -0.1, -5.4, -4.7]}, "relaxation_volume_Å3": {"r²SCAN": 14.2, "HSE06": 14.0, "PBEsol": 12.4}, "relaxation_volume_with_the_Fermi_level_at_the_conduction_band_Å3": {"r²SCAN": 17.2, "HSE06": 17.2, "PBEsol": 15.8}}, "hop": {"largest_moves_between_its_ends": "B by (0.2, 0.7, 0.5) Å", "barrier_eV": {"r²SCAN": 0.89, "HSE06": 0.88, "PBEsol": 1.03}, "migration_dipole_eV": {"r²SCAN": [8.6, 0.4, -3.3, -0.4, -5.7, -4.0], "HSE06": [8.7, 0.4, -3.3, -0.6, -5.5, -3.7], "PBEsol": [7.9, 1.0, -2.2, -0.1, -5.4, -4.7]}, "migration_volume_Å3": {"r²SCAN": 3.4, "HSE06": 3.5, "PBEsol": 4.2}, "slopes_of_the_barrier": {"meV_per_%_of_biaxial_strain": {"(0 0 1)": {"r²SCAN": -118, "HSE06": -118, "PBEsol": -109}, "(0 1 0)": {"r²SCAN": -49, "HSE06": -51, "PBEsol": -48}, "(1 0 0)": {"r²SCAN": 102, "HSE06": 104, "PBEsol": 84}}, "meV_per_%_of_strain_under_uniaxial_stress": {"[1 1 0]": {"r²SCAN": -17, "HSE06": -20, "PBEsol": -5}, "[1 -1 0]": {"r²SCAN": -98, "HSE06": -96, "PBEsol": -102}, "[1 0 -1]": {"r²SCAN": -82, "HSE06": -82, "PBEsol": -78}, "[0 1 1]": {"r²SCAN": 54, "HSE06": 57, "PBEsol": 42}, "[0 1 -1]": {"r²SCAN": 46, "HSE06": 45, "PBEsol": 39}, "[1 0 1]": {"r²SCAN": 34, "HSE06": 32, "PBEsol": 31}}}, "classical_rates_with_an_assumed_prefactor_of_1e13_per_s": {"at_400_°C": {"log10_of_hops_per_s": {"r²SCAN": 6.4, "HSE06": 6.4, "PBEsol": 5.3}, "factor_at_1_GPa_of_pressure": {"r²SCAN": 0.69, "HSE06": 0.69, "PBEsol": 0.64}, "range_of_the_methods_in_decades": 1.1}}}, "agreement_of_the_methods": "Each of the defect's volumes and slopes has 3 methods. Of the 14 that aren't close to zero, they agree on every sign, and their range is a median 13% of the largest size.", "series_in_r²SCAN": {"hydrostatic_pressure": {"volume_change_%": [-1.5, 0.0, 1.5], "pressure_GPa": [1.36, 0.0, -1.27], "lowest_form": {"mean_distance_from_B_to_its_3_nearest_P_Å": [1.903, 1.907, 1.911]}, "saddle": {"mean_distance_from_B_to_its_1_nearest_P_Å": [1.892, 1.897, 1.902]}, "barrier_eV": [0.914, 0.885, 0.858]}, "biaxial_strain_on_(0 0 1)_unless_another_is_named": {"strain_%": [-2.0, -1.0, 0.0, 1.0, 2.0], "stress_GPa": [-3.24, -1.57, 0.0, 1.46, 2.83], "volume_change_per_unit_strain": 1.15, "lowest_form": {"plane": ["(1 0 0)", "(1 0 0)", null, "(0 1 0)", "(0 1 0)"], "mean_distance_from_B_to_its_3_nearest_P_Å": [1.894, 1.901, 1.907, 1.908, 1.909]}, "saddle": {"plane": ["(1 0 0)", "(1 0 0)", null, "(0 0 1)", "(0 0 1)"], "mean_distance_from_B_to_its_1_nearest_P_Å": [1.878, 1.889, 1.897, 1.897, 1.896]}, "barrier_eV": [0.934, 0.904, 0.885, 0.843, 0.799]}, "uniaxial_stress_along_[1 1 0]_unless_another_is_named": {"strain_%": [-1.0, 0.0, 1.0], "stress_GPa": [-1.52, 0.0, 1.45], "volume_change_per_unit_strain": 0.56, "lowest_form": {"direction": ["[0 1 1]", null, "[1 0 1]"], "mean_distance_from_B_to_its_3_nearest_P_Å": [1.901, 1.907, 1.908]}, "saddle": {"direction": ["[0 1 1]", null, "[1 -1 0]"], "mean_distance_from_B_to_its_1_nearest_P_Å": [1.889, 1.897, 1.899]}, "barrier_eV": [0.903, 0.885, 0.901]}}, "run_times": ["r²SCAN relaxation and search for lower states of the perfect supercell, in the DFT code (256 atoms): 176 s on 32 vCPUs (AMD EPYC).", "r²SCAN relaxation and search for lower states, in the DFT code (257 atoms): 195 s on 32 vCPUs (AMD EPYC).", "r²SCAN relaxations and searches for lower states under strain of the perfect supercell, in the DFT code, 7 runs (256 atoms): 272 to 649 s each on 32 vCPUs (AMD EPYC).", "r²SCAN relaxations and searches for lower states under strain, in the DFT code (257 atoms): 1,710 s on 32 vCPUs (AMD EPYC).", "r²SCAN saddle search and search for lower states, in the DFT code (257 atoms): 1,274 s on 32 vCPUs (AMD EPYC).", "r²SCAN saddle searches and searches for lower states under strain, in the DFT code (257 atoms): 8,071 s on 32 vCPUs (Intel Xeon).", "HSE06 relaxation and search for lower states of the perfect supercell, in the DFT code (256 atoms): 56 s on one H200.", "HSE06 relaxation and search for lower states, in the DFT code (257 atoms): 61 s on one H100.", "HSE06 saddle search and search for lower states, in the DFT code (257 atoms): 69 s on one H100.", "PBEsol relaxation and search for lower states of the perfect supercell, in the DFT code (256 atoms): 196 s on 16 vCPUs (AMD EPYC).", "PBEsol relaxation and search for lower states, in the DFT code (257 atoms): 448 s on 16 vCPUs (AMD EPYC 9755).", "PBEsol saddle search and search for lower states, in the DFT code (257 atoms): 608 s on 16 vCPUs (AMD EPYC 9755)."]}